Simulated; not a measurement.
{"formula": "KTlIn2Br4", "space_group": "P2/m", "property": "refractive index and optical absorption", "method": {"name": "r²SCAN+rVV10 by independent particles, moved to HSE06's gap, without excitons, local fields, phonons or spin–orbit coupling", "program": "dft", "known_error": "In our tests on 54 crystals with direct gaps over 1.2 eV, it missed the refractive index measured below the gap by 3% on average, while Abbe numbers were about a quarter too high, and absorption near the edge was often only half the measured."}, "notes": ["If p, d or f levels of Tl form a band edge, spin–orbit coupling mixes them, which can shrink the spread between polarisations.", "The onsets share the error of HSE06's gap. In our tests on ten halides of Tl or Pb, HSE06 without spin–orbit coupling missed the measured gap by 0.3 eV on average, either way.", "In our tests on five halides of Tl or Pb, HSE06's gap with the coupling was 0.4 to 1.0 eV narrower than the measured one.", "Coordinates of k are in the reciprocal axes of the conventional cell.", "The remaining notes are on the crystal's structure and ground state.", "Without spin–orbit coupling, the gap in r²SCAN+rVV10 of a halide of Tl or Pb is typically about 10% too narrow.", "With spin–orbit coupling a gap in r²SCAN+rVV10 is usually too narrow, so it needn't be nearer the real one than the gap without."], "caution": "Some of these results are doubtful; see the notes after them.", "values": {"refractive_index_at_long_wavelengths": 2.15, "electronic_permittivity": 4.64, "refractive_index_at_589_nm": 2.32, "refractive_index_at_589_nm_by_polarisation": {"at 34° from a": 2.32, "along b": 2.33, "at 53° from c": 2.33}, "birefringence_at_long_wavelengths": 0.006, "birefringence_at_589_nm": 0.013, "abbe_number": null, "onset_of_direct_absorption_at_1_per_μm_eV": 2.39, "onset_above_band_gap_eV": 0.08, "onset_of_direct_absorption_at_10_per_μm_eV": 3.32, "direct_absorption_at_589_nm_per_μm": 0, "efficiency_of_an_ideal_solar_cell_0.5_μm_thick_by_direct_absorption_percent": 13.7}, "structure": {"cell": {"a": 8.059, "b": 4.629, "c": 8.055, "beta": 109.26}, "sites": [["K", "1a", 0, 0, 0], ["Tl", "1f", 0, 0.5, 0.5], ["In", "1e", 0.5, 0.5, 0], ["In", "1g", 0.5, 0, 0.5], ["Br", "2m", 0.2492, 0, 0.7541], ["Br", "2n", 0.2468, 0.5, 0.245]], "relaxed_in": "r²SCAN+rVV10", "starting_structure": "a calculated one from the Alexandria database"}, "ground_state": {"method": "r²SCAN+rVV10", "program": "dft", "energy_above_hull_meV_per_atom": 50, "magnetic_order": "none"}, "notes_on_the_results": {"notes": ["Every transition is moved up by 0.40 eV, which makes the least direct gap 2.31 eV, as in HSE06. That is also its band gap.", "The transition across r²SCAN+rVV10's least direct gap, at the zone-boundary point k = (0.5, 0.5, −0.5), is allowed: its Kane energy 2|p|²/m is 1.46 eV, as a mean over polarisations.", "Some polarisation reaches 1 per μm at 2.34 eV, and at 2.63 eV all of them do, a spread of 0.29 eV. The first polarisation lies along b and the last at 35° from a, 90° apart.", "Up to 9 eV, the mean ε₂, smoothed by 0.1 eV, has peaks of 3.5 at 4.0 eV, 10 at 5.6 eV and 5.2 at 7.2 eV.", "The mean index rises by 0.1764 from 656 to 486 nm, for an Abbe number of 7.5, which doesn't count, since the crystal absorbs at or near those wavelengths.", "Sunlight (AM1.5G) offers 8.8 mA/cm² above the band gap of 2.31 eV, of which a film 500 nm thick on a mirror, with no reflection at its front, absorbs 7.4. With only the radiative loss of a perfect absorber with that gap, a film's efficiency would be 13.7%.", "Spin–orbit coupling, which is left out, narrows the least direct gap by 0.17 eV, and may move the onsets by as much."]}, "run_times": {"this_property": ["HSE06 single point with band energies (8 atoms, 45 k-points, bands at 3 k-points): 20 s on 16 vCPUs (Intel Xeon).", "r²SCAN+rVV10 single point with independent-particle optics (8 atoms, 54 k-points, 87 bands, k·p interpolation between the k-points): 61 s on 4 vCPUs (Intel Xeon).", "r²SCAN+rVV10 single point with independent-particle optics (8 atoms, 54 k-points, 1 k-point for the optics, 17 empty bands): 42 s on 4 vCPUs (Intel Xeon).", "Together these used 12 vCPU-minutes."]}}